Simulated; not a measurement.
{"formula": "Fe5O3F7", "space_group": "C2", "property": "Mössbauer parameters", "of": {"nucleus": "57Fe"}, "method": {"name": "r²SCAN", "program": "dft", "known_error": ""}, "notes": ["The parameters are for atoms at rest. Velocities are for the γ ray of 14.41 keV. They are calculated without the U, on the structure and in the magnetic order that r²SCAN+U gave. The splitting has the sign of eQVzz, for the excited level's tabulated quadrupole moment Q of +160 mb (Stone, IAEA, INDC(NDS)-0833, 2021). A site's number counts its element's sites in the structure's order.", "The isomer shift is against α-iron, at room temperature, from the density at the nucleus by a straight line that is fitted to the measured shifts of 37 sites. It puts iron(III) oxides about 0.1 mm/s too high, and high-spin iron(II) salts as much too low. A negative field opposes the moment. The field isn't given as a value for a crystal with a gap, or with O, S, F, Cl or Br, since in high-spin iron(III) salts the functional gives only about 55% of the measured one, and in high-spin iron(II) salts the orbital and dipolar parts, which are left out, can cancel most of it.", "The gradients are those of the magnetic state, whose order, uneven filling of the orbitals or slight distortion can give a site a gradient or an asymmetry that the structure's symmetry forbids.", "Where the asymmetry is near 1, the signs and Vzz's axis say little.", "The remaining notes are on the crystal's structure and ground state.", "In our tests on five chlorides and bromides, the gap in r²SCAN with a U was up to 1.5 eV too narrow. We have tested no fluoride, whose gap may be several eV too narrow.", "r²SCAN+U can choose the wrong magnetic order, or give one to a crystal that really has none."], "caution": "Some of these results are doubtful; see the notes after them.", "structure": {"cell": {"a": 6.713, "b": 6.588, "c": 15.586, "beta": 90.16}, "sites": [["Fe", "2a", 0, 0, 0], ["Fe", "2b", 0, 0.4805, 0.5], ["Fe", "4c", 0.0016, 0.0227, 0.6015], ["Fe", "4c", 0.0021, 0.481, 0.2992], ["Fe", "4c", 0.0093, 0.0284, 0.1923], ["Fe", "4c", 0.0333, 0.4997, 0.895], ["O", "4c", 0.0006, 0.3223, 0.4], ["O", "4c", 0.0024, 0.3062, 0.7941], ["O", "4c", 0.1791, 1.0021, 0.0968], ["F", "2a", 0, 0.2997, 0], ["F", "2a", 0, 0.7003, 0], ["F", "4c", -0.0002, 0.7127, 0.4006], ["F", "4c", 0.0056, 0.7168, 0.7888], ["F", "4c", 0.2014, 0.0107, 0.7075], ["F", "4c", 0.2083, 0.0042, 0.9009], ["F", "4c", 0.2014, 0.0096, 0.294], ["F", "4c", 0.2078, 0.0176, 0.4998]], "relaxed_in": "r²SCAN+U (U = 2.5 eV on Fe)", "starting_structure": "a calculated one from the Materials Project"}, "values": {"sites": {"Fe1": {"isomer_shift_mm_per_s": 0.66, "quadrupole_splitting_mm_per_s": -2.3, "Vzz_1e21_V_per_m2": -13.8, "asymmetry": 0.1, "Vzz_axis": "towards a neighbouring O", "contact_hyperfine_field_T": null, "spin_moment_in_atomic_sphere_μB": 3.76}, "Fe2": {"isomer_shift_mm_per_s": 0.57, "quadrupole_splitting_mm_per_s": -1.31, "Vzz_1e21_V_per_m2": -7.89, "asymmetry": 0.1, "Vzz_axis": "along c", "contact_hyperfine_field_T": null, "spin_moment_in_atomic_sphere_μB": 3.75}, "Fe3": {"isomer_shift_mm_per_s": 1.11, "quadrupole_splitting_mm_per_s": 1.85, "Vzz_1e21_V_per_m2": 11.1, "asymmetry": 0.04, "Vzz_axis": "along b (along its bonds to F and O)", "contact_hyperfine_field_T": null, "spin_moment_in_atomic_sphere_μB": 3.46}, "Fe4": {"isomer_shift_mm_per_s": 0.6, "quadrupole_splitting_mm_per_s": 1.1, "Vzz_1e21_V_per_m2": 5.77, "asymmetry": 0.97, "contact_hyperfine_field_T": null, "spin_moment_in_atomic_sphere_μB": 3.7}, "Fe5": {"isomer_shift_mm_per_s": 0.61, "quadrupole_splitting_mm_per_s": 1.21, "Vzz_1e21_V_per_m2": 6.79, "asymmetry": 0.67, "Vzz_axis": "towards a neighbouring F", "contact_hyperfine_field_T": null, "spin_moment_in_atomic_sphere_μB": 3.66}, "Fe6": {"isomer_shift_mm_per_s": 0.95, "quadrupole_splitting_mm_per_s": 1.6, "Vzz_1e21_V_per_m2": 8.46, "asymmetry": 0.93, "Vzz_axis": "at 12° to its shortest bond (to O)", "contact_hyperfine_field_T": null, "spin_moment_in_atomic_sphere_μB": 3.48}}, "mean_isomer_shift_mm_per_s": 0.77}, "ground_state": {"method": "r²SCAN+U", "program": "dft", "energy_above_hull_meV_per_atom": 36, "magnetic_order": "ferrimagnetic", "kind_of_order_is_decided_in_this_method": false}, "notes_on_the_results": {"notes": ["At Fe1 the calculation gives a contact hyperfine field of −19.6 T.", "At Fe2 the calculation gives a contact hyperfine field of −27.4 T.", "At Fe3 the calculation gives a contact hyperfine field of −25.6 T.", "At Fe4 the asymmetry is so near 1 that the quadrupole splitting and Vzz have no sign.", "At Fe4 the calculation gives a contact hyperfine field of −26.6 T.", "At Fe5 the calculation gives a contact hyperfine field of −24.8 T.", "At Fe6 the calculation gives a contact hyperfine field of −28.0 T.", "By Löwdin's projections, Fe1's d orbitals hold 5.88 electrons, and dxy + dx²−y² − (dxz + dyz)/2 − dz² is −0.25, with z along the axis of Vzz; Fe3's d orbitals hold 6.15 electrons, and dxy + dx²−y² − (dxz + dyz)/2 − dz² is +0.74, with z along the axis of Vzz; Fe6's d orbitals hold 6.09 electrons, and dxy + dx²−y² − (dxz + dyz)/2 − dz² is +0.51, with z along the axis of Vzz. These counts move charge from anions to cations, so they compare only between sites with like neighbours, and to about 0.03 electron. A positive imbalance makes Vzz more positive, but uneven p orbitals, which aren't counted, often outweigh it.", "By the DFT code in r²SCAN the crystal is a metal, with moments of up to 3.76 μB, so these values are of another state than the DFT code's in r²SCAN+U.", "The remaining notes are on the crystal's structure and ground state.", "The magnetic order is undecided, since the lowest states are too close to rank with confidence.", "The gap depends on the order: in r²SCAN+U and on the same k-points, another state, with opposed spins and no net moment, has a gap that is 0.06 eV narrower.", "The electrons with a U may settle in several states, and this is the lowest that a search found in this cell."]}, "run_times": {"this_property": ["r²SCAN single point, 3 runs (30 atoms, spin-polarised): from 36 s (32 k-points) to 8.4 min (256 k-points) on 16 vCPUs, summing to 12 min.", "r²SCAN single point with electric field gradients, 2 runs (30 atoms, spin-polarised): 99 s (147 k-points) and 3.2 min (288 k-points) on 16 vCPUs (AMD EPYC).", "Together these used 4.6 vCPU-hours."]}}